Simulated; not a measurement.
{"formula": "Cu2ZrTe3", "space_group": "C2/m", "property": "point defect", "of": {"defect": "interstitial Te"}, "method": {"name": "HSE06 supercell at one k-point, with the atoms held where r²SCAN+rVV10 left them after a search in PBEsol, and corrected for its size", "program": "VASP 6.6.1, with our DFT code for the band gap and the permittivities, and pydefect 0.10.1 for the correction", "known_error": "This sort of defect wasn't checked systematically, but donors' levels deeper than 0.1 eV were 0.3 eV from measured ones on average, and anion vacancies' 0.5 eV; those tests had no host whose gap r²SCAN closes."}, "notes": ["Charges from 0 to −2 were calculated, in a supercell of 48 atoms whose images lie 10.9 Å apart. There, at one mean-value k-point, away from Γ, VASP relaxed nine defect structures with PBEsol, and then, with r²SCAN+rVV10, the best at each charge that the defect held. A relaxation stops, often at its first step in the second functional, once it is predicted to gain under 4 meV more in the first or 8 meV in the second, and that gain is counted. One that runs out of steps may have up to 50 meV left. The size correction (after Kumagai and Oba) uses a static permittivity of 11 to 21 by axis, from our DFT code's perturbation theory with r²SCAN. That functional gives this crystal next to no gap, so the permittivity is a rough one, from a coarse k-mesh that avoids the points of high symmetry, and with the response to a field in HSE06.", "The remaining notes are on the crystal's structure and ground state.", "r²SCAN+rVV10 puts Cu's and Ag's filled d levels too high, so such a compound's gap is typically 0.6 to 1.1 eV too narrow, and can close."], "caution": "Some of these results are doubtful; see the notes after them.", "values": {"host_band_gap_eV": 0.3, "stable_charges": [0], "further_charges_may_be_stable": true, "transition_levels": []}, "structure": {"cell": {"a": 20.375, "b": 4.062, "c": 7.289, "beta": 98.83}, "sites": [["Cu", "4i", 0.0487, 0, 0.1482], ["Cu", "4i", 0.2857, 0, 0.576], ["Zr", "4i", 0.3539, 0, 0.9493], ["Te", "4i", 0.079, 0, 0.8171], ["Te", "4i", 0.2499, 0, 0.2204], ["Te", "4i", 0.4154, 0, 0.6372]], "relaxed_in": "r²SCAN+rVV10", "starting_structure": "a calculated one from the Materials Project"}, "ground_state": {"method": "r²SCAN+rVV10", "program": "our DFT code", "energy_above_hull_meV_per_atom": 0, "magnetic_order": "none"}, "notes_on_the_results": {"notes": ["VASP then ran HSE06 on one of the defect's structures and on the perfect cell, with the atoms held. Those are the states that were stable in r²SCAN or might become so, and the hybrid hasn't tested any other charge. The valence-band top is the perfect cell's highest level, moved by r²SCAN's step from its k-point to the true top, and the gap of 0.3 eV is HSE06's by our DFT code. Spin–orbit coupling is left out, and may narrow that gap by up to a few tenths of an eV.", "The defect is neutral at every Fermi level, with no level found in the gap. No positive state was found to be stable in the gap. No negative state was found to be stable in the gap.", "Counting from the valence-band top, the study from r²SCAN+rVV10's energies, in the same gap, has no level in the gap.", "At a charge of 0, it has 2 Cu at 2.52 to 2.75 Å, 2 Zr at 2.77 to 2.81 Å and 1 Te at 2.77 Å, and one Cu atom has moved 2.0 Å away from it.", "No run was made at a positive charge, since the search stops where PBEsol shows no level of the defect's own for more holes, so such a state isn't ruled out.", "Only its likeliest places were calculated, so a lower one may have been missed. At a charge of 0 it has pushed one Cu so far that it may have taken that atom's site, and left that atom as the interstitial. The two may then cost less apart. Only the nearest neighbours are listed, so longer bonds may be left out.", "In r²SCAN+rVV10 the crystal's bands meet or nearly do, so its step to the valence-band top is rough."]}, "run_times": {"this_property": ["Our DFT code, r²SCAN single point (12 atoms, 36 k-points): 10 s on 4 vCPUs (AMD EPYC).", "Our DFT code, r²SCAN single point (12 atoms, 360 k-points): 16 s on 16 vCPUs (AMD EPYC).", "Our DFT code, r²SCAN single point with band energies, 3 runs (12 atoms, 160 k-points): from 10 s (bands at 21 k-points) to 22 s (bands at 233 k-points) on 16 vCPUs (AMD EPYC), summing to 43 s.", "Our DFT code, r²SCAN single point with band energies (12 atoms, 80 k-points, bands at 4 k-points): 20 s on 4 vCPUs (AMD EPYC).", "Our DFT code, HSE06 single point with band energies, 4 runs (12 atoms, 64 k-points): from 6.2 min (bands at 3 k-points) to 8.2 min (bands at 11 k-points) on 16 vCPUs (AMD EPYC), summing to 30 min.", "Our DFT code, HSE06 single point (12 atoms, 64 k-points): 3.6 min on 16 vCPUs (AMD EPYC).", "Our DFT code, r²SCAN DFPT permittivity and Born charges with their ground state, stopped by an error (12 atoms, 36 k-points): 4.5 min on 16 vCPUs (AMD EPYC).", "Our DFT code, HSE06 DFPT permittivity and Born charges with their ground state (12 atoms, 36 k-points): 46 min on 32 vCPUs (AMD EPYC).", "Our DFT code, r²SCAN DFPT Γ-point phonons with their ground state (12 atoms, 36 k-points): 19 min on 16 vCPUs (AMD EPYC).", "pydefect, finite-size charge corrections, 5 runs: 2 to 3 s each on 4 vCPUs (AMD EPYC), summing to 14 s.", "Its runs, timed or not, include those on the perfect crystal, and the semilocal search for the defect's structures."]}}